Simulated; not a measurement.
{"material": "amorphous SiO₂/largely crystalline HfO₂ with an oxide layer of 50% Ge and 50% In", "family": "dipole layers between amorphous silica and largely crystalline hafnia", "design": {"dopant": "In", "codopant": "Ge", "share": 50}, "added_cations_1e14_per_cm2": {"Ge": 3.63, "In": 3.63}, "method": "Learned potentials made this structure. NEP89 quenched the two films, and PET-MAD relaxed them, and then, with every mass set to 25 u, melted the middle of the stack at 5000 K, held it at 3200 K for 4.5 ps, cooled it to 1400 K in 9 ps and then to 100 K, and relaxed it. r²SCAN at 500 eV (PAW, Γ point, dipole correction) then relaxed it for up to 12 steps, towards 0.12 eV/Å. Atoms tagged 0 stayed where the potentials put them, and those tagged 2 moved as one body. The undoped stacks' and crystalline oxides' values were calculated beforehand in the DFT code, with the same PAW files. A threshold shift is the vacuum step of a blank, which is the same stack with a layer of HfO₂, less this stack's.", "check_against_measurements": "This method missed its check: for six elements, differences between mean shifts were 0.32 V off, where 0.25 was allowed and predicting no change gives 0.44. That supports a large change's direction, and not its size. The other quantities are unchecked. No measured shift was compared for Ge. No measured shift was compared for In.", "limits": "There is no silicon channel, gate metal or fixed charge, and the layer was put at the interface by hand. The potentials have no explicit long-range electrostatics. PET-MAD's energies favour large dipoles more than r²SCAN's do, so it probably exaggerates differences between layers. The slab's free faces can set its gap. The melt's height is fixed by an assumed volume for each oxide, which the added thickness mostly repeats.", "note": "This is one small glass. Its step scatters from glass to glass by 0.6 to 1.2 V, depending on the layer, so only the mean of many is a prediction. A state's shares are as the DFT code divides it among the atoms, and another division would give other shares.", "zero_of_the_shifts": "The blank only adds HfO₂ to HfO₂, which should shift nothing, yet its vacuum step lies 0.26 ± 0.05 V from that of the stack with no layer, for an unknown cause. So the zero of these shifts is unsure by about that much, and those from the blank were mostly more negative than the measured ones. This layer's mean shift is negative from the blank and positive from the stack with no layer, so the calculation doesn't show which way it moves a threshold.", "threshold_shift_of_all_cells_V": {"mean": -0.031, "standard_error": 0.067, "cells": 126, "mean_from_the_stack_with_no_layer": 0.234}, "r2SCAN": {"vacuum_step_hafnia_less_silica_eV": -2.52, "slab_gap_eV": 2.59, "highest_filled_state_shares": {"O": 0.94, "Si": 0.01, "Hf": 0.0, "In": 0.02, "Ge": 0.02}, "lowest_empty_state_shares": {"O": 0.53, "Si": 0.02, "Hf": 0.1, "In": 0.33, "Ge": 0.01}, "threshold_shift_V": 1.181, "largest_force_left_eV_per_angstrom": 0.099, "dopants": {"Ge": {"effective_coordination_number": 3.97, "oxygen_bond_angstrom": 1.746, "share_of_its_oxygens_on_Si": 0.47, "share_of_its_oxygens_on_Hf": 0.33}, "In": {"effective_coordination_number": 4.85, "oxygen_bond_angstrom": 2.129, "share_of_its_oxygens_on_Si": 0.44, "share_of_its_oxygens_on_Hf": 0.5}}, "Si_O_Si_bridges": 39, "oxygens_on_one_Si": 18, "O_O_bonds": 0}, "structure_from_the_learned_potentials": {"cell_angstrom": [10.5, 10.5, 30.0], "elements": "O Si O O O O Si O O O Si O O O Si O O Si O Si O Si O O O Si O Si Si O Si Si O O O O Si O O O O O Si O O O O O Si Si Si Si O O O O O O O O Si O O Si Si Si O O Si O Si O Hf O O O Hf Hf Hf O O O Hf Hf O O O Hf Hf O O Hf O O O O Hf O O Hf Hf Hf O O O O O O Hf O Hf O O O O O Hf O Hf Hf O Hf O Hf O O O O O O Hf O Hf O O O O O Hf Hf O O O O O In In Ge In O O O O Ge O O O O O Ge In O O O Ge O", "tags": "1010111101100101101110101000101111011100001000010010101001000001011011002222222111221221121211111221122211222111212121212121212122112212121112111111111111111111111111", "positions_angstrom": [[7.352, 1.911, 15.758], [9.276, 6.598, 9.19], [0.922, 10.458, 10.458], [2.996, 5.014, 5.473], [8.867, 2.897, 10.845], [7.349, 8.414, 12.053], [9.969, 7.064, 14.582], [9.931, 8.678, 11.65], [1.563, 6.036, 7.204], [8.749, 6.498, 10.714], [10.208, 10.277, 11.54], [9.256, 2.443, 7.757], [2.486, 1.594, 9.197], [5.965, 8.013, 14.259], [8.118, 1.306, 7.646], [8.738, 0.429, 11.131], [4.814, 3.888, 12.57], [5.619, 5.34, 8.744], [3.204, 0.198, 11.596], [2.532, 0.276, 10.152], [8.643, 2.916, 13.607], [3.418, 9.474, 7.727], [4.378, 9.646, 16.638], [8.483, 7.932, 8.671], [7.535, 10.067, 14.249], [4.455, 5.193, 6.176], [5.246, 6.572, 5.813], [1.819, 4.564, 6.54], [7.856, 0.304, 15.643], [4.248, 5.209, 7.833], [3.074, 3.85, 17.493], [8.794, 3.814, 12.204], [3.494, 6.498, 14.213], [10.152, 4.6, 12.244], [0.328, 7.123, 9.136], [2.348, 2.707, 11.58], [6.6, 9.164, 13.263], [2.098, 5.785, 11.89], [0.644, 3.569, 9.044], [4.739, 2.2, 7.89], [10.146, 8.079, 6.762], [4.772, 8.794, 7.151], [8.75, 7.615, 11.884], [6.522, 4.073, 8.224], [7.016, 1.912, 6.612], [3.622, 9.763, 9.329], [6.17, 6.789, 8.271], [6.426, 2.352, 11.16], [5.922, 2.996, 7.134], [5.887, 7.631, 6.898], [7.82, 1.686, 10.555], [8.675, 8.676, 7.246], [7.23, 4.743, 18.136], [8.685, 10.321, 7.294], [3.897, 1.507, 13.736], [0.257, 4.085, 6.437], [2.465, 3.141, 7.061], [8.919, 6.894, 13.34], [2.119, 8.528, 7.58], [7.323, 1.287, 9.061], [10.026, 3.853, 7.89], [3.101, 0.407, 6.994], [5.366, 3.873, 5.874], [5.998, 3.928, 11.496], [0.922, 7.451, 7.643], [8.009, 3.315, 15.025], [7.352, 4.602, 12.114], [9.201, 5.213, 8.291], [3.972, 0.076, 12.974], [5.494, 4.98, 10.314], [3.167, 1.871, 7.742], [7.318, 8.254, 6.408], [9.7, 2.396, 22.998], [8.345, 9.4, 24.458], [3.094, 5.896, 24.468], [8.344, 5.895, 24.46], [9.713, 5.895, 22.991], [7.043, 4.143, 24.097], [9.712, 9.397, 22.989], [5.801, 7.851, 19.231], [0.707, 6.052, 14.593], [8.88, 6.708, 15.798], [1.798, 7.645, 24.098], [7.05, 7.646, 24.089], [9.502, 5.866, 20.943], [8.286, 0.66, 22.508], [5.895, 2.398, 24.526], [0.433, 2.384, 19.303], [7.633, 7.865, 20.387], [3.036, 4.138, 22.517], [1.594, 8.589, 19.971], [1.79, 0.648, 24.105], [7.279, 2.451, 19.797], [3.488, 6.909, 18.505], [8.82, 7.348, 18.91], [5.552, 6.74, 16.719], [5.558, 5.904, 18.595], [0.642, 2.396, 24.527], [5.565, 4.143, 22.713], [3.202, 0.852, 20.374], [2.965, 4.208, 20.433], [4.46, 5.896, 22.995], [0.317, 4.143, 22.715], [5.905, 5.901, 24.518], [7.167, 10.167, 16.958], [9.596, 2.382, 20.924], [3.049, 7.648, 22.514], [5.564, 0.65, 22.713], [4.448, 2.397, 23.004], [1.753, 5.961, 20.486], [2.944, 0.591, 17.015], [4.3, 5.81, 20.836], [5.906, 9.394, 24.519], [0.593, 6.499, 18.019], [5.575, 7.648, 22.701], [9.456, 0.439, 15.707], [7.043, 0.649, 24.097], [6.829, 4.38, 14.948], [4.46, 9.398, 22.997], [5.705, 9.639, 18.205], [3.086, 2.399, 24.486], [3.259, 7.621, 20.413], [8.287, 4.137, 22.509], [8.146, 4.293, 20.388], [0.653, 5.899, 24.522], [4.069, 9.462, 20.875], [3.094, 9.399, 24.469], [4.248, 2.48, 20.864], [0.316, 0.65, 22.714], [3.035, 0.66, 22.519], [3.99, 8.077, 15.193], [6.901, 5.887, 20.371], [1.792, 4.143, 24.104], [8.337, 2.398, 24.477], [9.593, 3.989, 18.909], [0.327, 7.647, 22.705], [6.981, 9.875, 19.874], [8.3, 7.648, 22.504], [8.406, 0.679, 20.354], [0.21, 7.206, 19.93], [9.337, 9.256, 20.827], [0.652, 9.393, 24.521], [4.248, 4.274, 18.589], [2.3, 7.973, 16.291], [1.841, 0.88, 18.71], [9.204, 5.562, 17.491], [6.856, 6.356, 15.142], [2.139, 5.583, 13.598], [1.169, 4.226, 10.878], [10.474, 8.573, 14.701], [5.511, 10.15, 12.651], [1.597, 0.302, 15.636], [1.76, 2.433, 20.772], [3.341, 2.985, 12.944], [3.391, 9.413, 13.921], [2.699, 5.115, 16.571], [9.384, 1.162, 18.638], [3.375, 2.488, 16.733], [4.428, 0.57, 18.725], [2.205, 6.626, 17.313], [7.988, 2.66, 17.806], [0.179, 0.313, 13.027], [9.046, 3.715, 16.246], [1.853, 3.736, 18.593], [0.243, 10.287, 14.698], [2.441, 3.922, 14.112]]}, "structure_after_r2SCAN": {"cell_angstrom": [10.5, 10.5, 30.0], "elements": "O Si O O O O Si O O O Si O O O Si O O Si O Si O Si O O O Si O Si Si O Si Si O O O O Si O O O O O Si O O O O O Si Si Si Si O O O O O O O O Si O O Si Si Si O O Si O Si O Hf O O O Hf Hf Hf O O O Hf Hf O O O Hf Hf O O Hf O O O O Hf O O Hf Hf Hf O O O O O O Hf O Hf O O O O O Hf O Hf Hf O Hf O Hf O O O O O O Hf O Hf O O O O O Hf Hf O O O O O In In Ge In O O O O Ge O O O O O Ge In O O O Ge O", "tags": "1010111101100101101110101000101111011100001000010010101001000001011011002222222111221221121211111221122211222111212121212121212122112212121112111111111111111111111111", "positions_angstrom": [[7.389, 1.933, 15.688], [9.276, 6.598, 9.19], [0.931, 10.454, 10.423], [2.996, 5.014, 5.473], [8.871, 2.938, 10.784], [7.376, 8.461, 11.977], [10.025, 7.126, 14.55], [9.962, 8.711, 11.651], [1.563, 6.036, 7.204], [8.774, 6.508, 10.72], [10.232, 10.31, 11.515], [9.256, 2.443, 7.757], [2.486, 1.594, 9.197], [6.027, 8.068, 14.186], [8.118, 1.306, 7.646], [8.761, 0.472, 11.137], [4.886, 3.93, 12.622], [5.619, 5.34, 8.744], [3.203, 0.256, 11.573], [2.535, 0.274, 10.128], [8.67, 2.905, 13.535], [3.418, 9.474, 7.727], [4.494, 9.665, 16.522], [8.483, 7.932, 8.671], [7.607, 10.112, 14.155], [4.455, 5.193, 6.176], [5.246, 6.572, 5.813], [1.819, 4.564, 6.54], [7.926, 0.342, 15.551], [4.248, 5.209, 7.833], [3.198, 3.855, 17.401], [8.826, 3.834, 12.155], [3.54, 6.52, 14.156], [10.184, 4.614, 12.225], [0.328, 7.123, 9.136], [2.459, 2.808, 11.517], [6.642, 9.225, 13.184], [2.099, 5.853, 11.851], [0.644, 3.569, 9.044], [4.739, 2.2, 7.89], [10.146, 8.079, 6.762], [4.772, 8.794, 7.151], [8.776, 7.654, 11.853], [6.522, 4.073, 8.224], [7.016, 1.912, 6.612], [3.622, 9.763, 9.329], [6.17, 6.789, 8.271], [6.446, 2.384, 11.164], [5.922, 2.996, 7.134], [5.887, 7.631, 6.898], [7.829, 1.713, 10.542], [8.675, 8.676, 7.246], [7.347, 4.717, 18.088], [8.685, 10.321, 7.294], [3.928, 1.542, 13.712], [0.257, 4.085, 6.437], [2.465, 3.141, 7.061], [8.933, 6.956, 13.331], [2.119, 8.528, 7.58], [7.323, 1.287, 9.061], [10.026, 3.853, 7.89], [3.101, 0.407, 6.994], [5.366, 3.873, 5.874], [6.03, 3.962, 11.501], [0.922, 7.451, 7.643], [8.069, 3.329, 14.957], [7.392, 4.639, 12.102], [9.201, 5.213, 8.291], [4.003, 0.128, 12.924], [5.507, 4.998, 10.321], [3.167, 1.871, 7.742], [7.318, 8.254, 6.408], [9.785, 2.38, 22.912], [8.43, 9.384, 24.372], [3.179, 5.88, 24.382], [8.43, 5.879, 24.374], [9.798, 5.879, 22.905], [7.128, 4.127, 24.011], [9.798, 9.381, 22.903], [5.891, 7.842, 19.18], [0.758, 6.11, 14.565], [8.949, 6.75, 15.765], [1.883, 7.629, 24.012], [7.135, 7.63, 24.003], [9.603, 5.856, 20.857], [8.371, 0.644, 22.422], [5.98, 2.382, 24.44], [0.546, 2.376, 19.215], [7.734, 7.857, 20.294], [3.122, 4.122, 22.431], [1.694, 8.571, 19.88], [1.875, 0.632, 24.019], [7.397, 2.434, 19.719], [3.599, 6.906, 18.422], [8.917, 7.323, 18.823], [5.702, 6.784, 16.657], [5.68, 5.906, 18.497], [0.727, 2.38, 24.441], [5.65, 4.128, 22.627], [3.314, 0.838, 20.274], [3.07, 4.201, 20.34], [4.545, 5.88, 22.909], [0.402, 4.127, 22.629], [5.99, 5.885, 24.432], [7.264, 10.171, 16.862], [9.713, 2.358, 20.843], [3.134, 7.632, 22.428], [5.649, 0.634, 22.627], [4.533, 2.381, 22.918], [1.853, 5.942, 20.392], [3.067, 0.6, 16.922], [4.395, 5.796, 20.762], [5.991, 9.378, 24.433], [0.709, 6.477, 17.929], [5.66, 7.632, 22.615], [9.518, 0.523, 15.619], [7.128, 0.633, 24.01], [6.912, 4.42, 14.925], [4.545, 9.382, 22.911], [5.806, 9.598, 18.092], [3.171, 2.383, 24.4], [3.358, 7.613, 20.324], [8.372, 4.121, 22.423], [8.249, 4.29, 20.29], [0.738, 5.884, 24.436], [4.164, 9.449, 20.801], [3.179, 9.383, 24.383], [4.354, 2.46, 20.771], [0.401, 0.634, 22.628], [3.12, 0.644, 22.432], [4.065, 8.109, 15.088], [7.01, 5.884, 20.288], [1.877, 4.127, 24.018], [8.422, 2.382, 24.391], [9.717, 3.982, 18.829], [0.412, 7.631, 22.619], [7.099, 9.873, 19.737], [8.385, 7.632, 22.418], [8.514, 0.662, 20.258], [0.313, 7.185, 19.826], [9.431, 9.248, 20.748], [0.737, 9.377, 24.434], [4.36, 4.286, 18.506], [2.406, 8.018, 16.252], [1.959, 0.878, 18.618], [9.311, 5.542, 17.393], [6.957, 6.401, 15.018], [2.171, 5.617, 13.55], [1.201, 4.275, 10.84], [10.517, 8.636, 14.672], [5.544, 10.213, 12.598], [1.671, 0.338, 15.589], [1.863, 2.431, 20.69], [3.397, 3.037, 12.923], [3.428, 9.448, 13.855], [2.822, 5.121, 16.485], [9.501, 1.147, 18.556], [3.525, 2.49, 16.656], [4.531, 0.52, 18.641], [2.317, 6.629, 17.219], [8.084, 2.64, 17.72], [0.245, 0.365, 12.981], [9.142, 3.696, 16.161], [1.972, 3.716, 18.492], [0.312, 10.345, 14.644], [2.456, 3.957, 14.078]]}, "run_times": ["melt and quench of 2 cells with the learned potential PET-MAD, 64 runs (166 atoms): 2,093 to 8,731 s each on 4 vCPUs (AMD EPYC, Intel Xeon).", "r²SCAN relaxation, 128 runs (166 atoms): 123 to 1,197 s each on 16 vCPUs (AMD EPYC, Intel Xeon).", "HSE06 single point, 4 runs (166 atoms): 577 to 977 s each on 16 vCPUs (AMD EPYC, Intel Xeon)."]}